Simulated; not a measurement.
{"formula": "CdGeP2", "space_group": "I-42d", "property": "infrared spectrum", "method": {"name": "r²SCAN, from the harmonic vibrations at Γ and the Born charges", "program": "dft", "known_error": "In our tests of r²SCAN on 200 measured infrared and Raman lines of 41 crystals, half of the frequencies were within 1.6% and nine in ten within 7%, soft ones worst, but no intensity was compared with a measurement."}, "notes": ["By symmetry, the optical modes are A1 + 3B1, seen in Raman spectra alone; 3B2 + 6E, seen in both Raman and infrared spectra; and 2A2, seen in neither.", "The lines are at their harmonic, transverse frequencies. Stability away from Γ wasn't calculated. Only some are described one by one, mostly the strongest. Intensities are areas, averaged over directions and for a mole of the formula as it's written. A relative one has the largest as 100. Brackets give the direction of the field that is absorbed. Only the main shares of the kinetic energy are given. A line with no motion named may still stretch bonds.", "The remaining notes are on the crystal's structure and ground state.", "The gap in r²SCAN is typically 20 to 30% too narrow, by our tests."], "structure": {"cell": {"a": 5.76, "c": 10.828}, "sites": [["Cd", "4a", 0, 0, 0], ["Ge", "4b", 0, 0, 0.5], ["P", "8d", 0.2834, 0.25, 0.125]], "relaxed_in": "r²SCAN", "starting_structure": "a measured one from the Crystallography Open Database"}, "values": {"infrared_active_lines": 9, "strongest_line_cm-1": 345, "its_intensity_km_per_mol": 429, "total_intensity_km_per_mol": 1189, "highest_polar_longitudinal_frequency_cm-1": 393, "lines": [{"frequency_cm-1": 65, "symmetry": "E (⊥ c)", "relative_intensity": 0, "raman_active": true, "kinetic_energy": "Cd 79%"}, {"frequency_cm-1": 120, "symmetry": "E (⊥ c)", "relative_intensity": 3, "raman_active": true, "kinetic_energy": "Ge 52%, Cd 32%, P 16%"}, {"frequency_cm-1": 179, "symmetry": "E (⊥ c)", "relative_intensity": 7, "raman_active": true, "kinetic_energy": "Ge 61%, Cd 27%"}, {"frequency_cm-1": 283, "symmetry": "E (⊥ c)", "relative_intensity": 31, "raman_active": true, "kinetic_energy": "P 86%"}, {"frequency_cm-1": 286, "symmetry": "B2 (∥ c)", "relative_intensity": 57, "raman_active": true, "kinetic_energy": "P 82%"}, {"frequency_cm-1": 345, "symmetry": "E (⊥ c)", "relative_intensity": 100, "raman_active": true, "kinetic_energy": "P 69%, Ge 29%", "motion": "stretches Ge–P"}, {"frequency_cm-1": 370, "symmetry": "E (⊥ c)", "relative_intensity": 50, "raman_active": true, "kinetic_energy": "P 78%, Ge 22%", "motion": "stretches Ge–P"}, {"frequency_cm-1": 383, "symmetry": "B2 (∥ c)", "relative_intensity": 28, "raman_active": true, "kinetic_energy": "P 81%, Ge 19%", "motion": "stretches Ge–P"}], "all_absorbing_lines_cm-1": [65, 89, 120, 179, 283, 286, 345, 370, 383], "their_relative_intensities": [0, 0, 3, 7, 31, 57, 100, 50, 28]}, "ground_state": {"method": "r²SCAN", "program": "dft", "energy_above_hull_meV_per_atom": 0, "magnetic_order": "none"}, "notes_on_the_results": {"notes": ["The Born charges, as means over directions and each element's atoms, are 2.01 for Cd, 2.28 for Ge and −2.14 for P."]}, "run_times": {"this_property": ["r²SCAN DFPT Γ-point phonons, permittivity and Born charges with their ground state (8 atoms, 147 k-points, 256-point k-mesh for the field's response in a reduced basis): 2.2 min on 16 vCPUs (AMD EPYC).", "r²SCAN DFPT permittivity and Born charges with their ground state (8 atoms, 600 k-points, 1,152-point k-mesh for the field's response in a reduced basis): 15 min on 16 vCPUs (Intel Xeon).", "Together these used 4.7 vCPU-hours."]}}